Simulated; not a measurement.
{"film": "amorphous In–Y oxide (In:Y = 5:1)", "atoms_in_a_cell": {"In": 50, "Y": 10, "O": 90}, "method": "Plane-wave PAW calculations in our DFT code, on periodic amorphous cells of 52 to 72 metal atoms, which a learned potential quenched and r²SCAN relaxed. The other methods are single points there, and the nuclei are at rest. DD-PBE0 has 1/ε∞ of exact exchange, and HISS is a double range-separated hybrid. DD-RSH-CAM has Thomas and Fermi's range here, counting any filled outer d shells, which isn't fitted to ε(q) as the published method's is. In the gaps that share is 0.248 and that range 1.25 Å⁻¹, while for ε∞ DD-PBE0's share is 1.11 over r²SCAN's ε∞ of the cell. The structures are from the one k-point (¼, ¼, ¼), and the levels and masses from a 2×2×2 mesh that includes Γ. Permittivities are by perturbation theory, with the field on a shifted 2×2×2 mesh in r²SCAN, and at that one k-point in DD-PBE0, which lowered a hybrid's ε∞ by 1% in a cell of InGaZnO₄. The middle of the smooth cutoff is at 540 eV, or 510 in the hybrids and 570 in TASK, and the ageing's trials were at 330.", "film's_making": "The film is modelled by 6 cubic and periodic cells of 150 atoms, with no surface and no hydrogen of their own. They're fully oxidised (In at +3, Y at +3), so no cation dopes them, and they have no carriers. A learned potential cooled each from a melt, at 30 K/ps from 1,900 to 700 K, at no pressure. Its cations began mixed at random, and cells so small can't show whether they would separate. 2 more of this film's cells were dropped for beginning to crystallise. r²SCAN relaxed the cells to zero pressure, though a cube keeps a shear stress, mostly of 1 to 2 GPa, and aged them: it put a vacancy (neutral, and +2) or a proton at each O, or a hydride beside each metal atom, relaxed, undid that and relaxed again, and kept forms that were over 0.04 eV lower with no O–O or metal–metal bond. A wider search can still find lower ones. A sputtered or ALD film isn't made so, and its structure may differ.", "definitions": "The gap is from the highest filled level to the lowest empty one. The former is a localised tail state, so it isn't a Tauc gap. An edge's zero is the electrostatic potential within 0.5 Å of the O nuclei, less the free atom's, as a mean. It depends on the PAW datasets, so only changes between films in one method mean anything. Those aren't band offsets, since the zero moves with O's neighbours, as a core level does. The mass is the mean of three at the conduction band's minimum, with no carriers. The ions' part is harmonic and at fixed strain, and one soft mode can raise it greatly, so a film's is its cells' median. A metal atom is bonded to each O within 2.65 Å for In and 2.95 Å for Y. The number of atoms that a state is spread over is the inverse of the sum of their shares' squares. Bragg strength is the mean of the three largest |⟨exp(ik·r)⟩|², and crystal-like atoms are counted by Steinhardt's q₆, each for the more ordered of the cations and the anions. A cell that passed 0.35 or 25% was dropped.", "known_errors": "The following tests are of the same methods in amorphous In–Ga–Zn oxides, and not in this film. In one cell of InGaZnO₄, Γ alone gave gaps within 0.05 eV (1.1%) of this mesh's in r²SCAN, TASK, HSE06, PBE0, DD-RSH-CAM and G₀W₀, and finer meshes raised r²SCAN's ε∞ by 0.4%. G₀W₀'s gap there, at Γ, was 21% wider from HSE06 than from r²SCAN. Before any ageing, eight cells of InGaZnO₄ that were three times as large had mean gaps at Γ 11 ± 4% narrower in r²SCAN and 7 ± 2% in HSE06 than eight of 168 atoms (with standard errors). So the gap isn't converged in size, probably since a larger cell holds a deeper tail state. In r²SCAN those cells were 1.3 ± 0.8% denser, and their mean bonds 0.1 to 0.2% longer. For ten cells drawn at random across the films, r²SCAN in VASP (at 600 eV, with its own PAW datasets) gave gaps at Γ 1.2 to 2.7% narrower than our DFT code's, and pressures of 0.8 to 1.1 GPa, which our DFT code's stiffnesses turn into 0.8 to 1.2% more volume. With harder datasets, at 750 eV and Γ alone, one of them had −0.6 GPa.", "lab_check": "Measured amorphous oxides with Sn, Si or Mg were compared with the nearest of our films, or with a mean of two. Films with W, Al, Hf or any other added cation weren't checked, nor were any masses, edges or permittivities. Four densities, of In–Si and In–Sn oxides, were 7.2% off in r²SCAN (root mean square), and their changes by 60% of the measured ones, which misses our bars of 5 and 50%. In–Si's three were 5 to 9% too high and In–Sn's 4% too low, but they were measured in different ways. With no bar set, ours were 16 and 21% denser than an ALD Sn–Zn oxide and SnO₂ from solution. The peaks of nine In–O, Sn–O and Zn–O bond lengths were 0.8% off (root mean square), within our bar of 2%. Against six measured gaps of oxides with Sn or Mg, HSE06's were 17 to 45% too narrow (31% on average), which misses our bar of 15%, r²SCAN's 63% and TASK's 36%, while DD-RSH-CAM's were on average 18% too wide. HISS's and DD-PBE0's were 12 and 15% off, either way (root mean squares). No method gave the changes from film to film better than guessing none, though the papers' ways of reading a gap differ by about as much as their films do. A measured gap is an extrapolated onset, which leaves out the tail states that set these.", "network_in_r²SCAN": {"percent_of_atoms_by_their_number_of_bonds": {"In": {"4": 2, "5": 39, "6": 58, "7": 1}, "Y": {"5": 3, "6": 28, "7": 53, "8": 15}, "O": {"3": 17, "4": 80, "5": 2}}, "bonds'_quartiles_Å": {"In–O": [2.112, 2.164, 2.236], "Y–O": [2.268, 2.339, 2.422]}, "percent_of_linked_polyhedra_that_share": {"a corner": 64, "an edge": 33, "a face": 3}, "radius_of_a_cell's_widest_void_to_the_nuclei_Å": 2.4, "Bragg_strength": 0.25, "percent_of_crystal-like_atoms": 3, "mean_Bader_charges_e": {"In": 1.92, "Y": 2.25, "O": -1.32}}, "edge_states_in_HSE06": {"highest_filled": {"atoms_that_it_is_spread_over": 12, "percent_on": {"In": 6, "Y": 1, "O": 93}}, "lowest_empty": {"atoms_that_it_is_spread_over": 136, "percent_on": {"In": 41, "Y": 3, "O": 56}}}, "warnings_on_these_values": ["permittivities: soft_polar_mode (in 5 of 6 cells)", "DD-PBE0's ε∞: coarse_field_mesh (in 6 of 6 cells)"], "values": {"gap, in eV": {"mean": {"r²SCAN": 1.55, "TASK": 2.43, "HSE06": 2.46, "HISS": 3.32, "DD-PBE0": 3.14, "DD-RSH-CAM": 3.82}, "standard_deviation_over_cells": {"r²SCAN": 0.04, "TASK": 0.06, "HSE06": 0.03, "HISS": 0.03, "DD-PBE0": 0.03, "DD-RSH-CAM": 0.03}}, "valence edge against a reference at the O atoms, in eV": {"mean": {"r²SCAN": -10.62, "TASK": -11.17, "HSE06": -11.3, "HISS": -12.33, "DD-PBE0": -11.7, "DD-RSH-CAM": -12.43}, "standard_deviation_over_cells": {"r²SCAN": 0.05, "TASK": 0.06, "HSE06": 0.04, "HISS": 0.03, "DD-PBE0": 0.04, "DD-RSH-CAM": 0.03}}, "conduction edge against a reference at the O atoms, in eV": {"mean": {"r²SCAN": -9.07, "TASK": -8.73, "HSE06": -8.84, "HISS": -9.0, "DD-PBE0": -8.56, "DD-RSH-CAM": -8.61}, "standard_deviation_over_cells": {"r²SCAN": 0.01, "TASK": 0.02, "HSE06": 0.01, "HISS": 0.01, "DD-PBE0": 0.01, "DD-RSH-CAM": 0.01}}, "electron's effective mass, in m₀": {"mean": {"r²SCAN": 0.249, "TASK": 0.298, "HSE06": 0.262}, "standard_deviation_over_cells": {"r²SCAN": 0.003, "TASK": 0.004, "HSE06": 0.003}}, "optical permittivity ε∞": {"mean": {"r²SCAN": 4.41, "DD-PBE0": 4.03}, "standard_deviation_over_cells": {"r²SCAN": 0.02, "DD-PBE0": 0.02}}, "ions' part of the static permittivity": {"median": {"r²SCAN": 12.0}, "standard_deviation_over_cells": {"r²SCAN": 1.1}}, "density, in g/cm³": {"mean": {"r²SCAN": 6.63}, "standard_deviation_over_cells": {"r²SCAN": 0.04}}, "mean In–O bond, in Å": {"mean": {"r²SCAN": 2.185}, "standard_deviation_over_cells": {"r²SCAN": 0.004}}, "mean Y–O bond, in Å": {"mean": {"r²SCAN": 2.367}, "standard_deviation_over_cells": {"r²SCAN": 0.007}}, "mean number of bonds of In": {"mean": {"r²SCAN": 5.57}, "standard_deviation_over_cells": {"r²SCAN": 0.06}}, "mean number of bonds of Y": {"mean": {"r²SCAN": 6.8}, "standard_deviation_over_cells": {"r²SCAN": 0.09}}, "mean number of bonds of O": {"mean": {"r²SCAN": 3.85}, "standard_deviation_over_cells": {"r²SCAN": 0.03}}}, "ageing_in_r²SCAN": {"trials": 2313, "distinct_lower_forms_found,_summed_over_their_rounds": 5, "lower_forms_taken": 2, "each_cell's_fall_in_energy_eV": [0.11, 0.0, 0.0, 0.2, 0.0, 0.0], "like_trials_afterwards_at_random_sites": 144, "falls_of_over_0.04_eV_in_those": []}, "note_on_the_runs": "A run of the ageing, or of its test, holds up to about 50 relaxations, of which only the longest gives the steps and atoms below. A figure in a warning there is one run's.", "run_times": ["anneals by molecular dynamics, and relaxations with a learned potential, and not DFT, 3 runs (150 atoms): 84 to 1,013 s each on one shared H100.", "r²SCAN relaxation of the atoms and the volume, in our DFT code, 8 runs (150 atoms): 39 to 158 s each on 16 vCPUs (AMD EPYC, Intel Xeon).", "rough r²SCAN relaxations that age the cell, in our DFT code, 772 runs (149 to 151 atoms): 150 to 1,978 s each on 8 vCPUs (AMD EPYC, Intel Xeon).", "r²SCAN relaxations of the ageing's lower forms, in our DFT code, 2 runs (150 atoms): 78 to 165 s each on 16 vCPUs (Intel Xeon).", "permittivities by perturbation theory, in r²SCAN and then DD-PBE0, in our DFT code, 6 runs (150 atoms): 64 to 85 s each on one H100.", "single points in r²SCAN, TASK, HSE06, HISS, DD-PBE0, DD-RSH-CAM, with the search for lower states, in our DFT code, 6 runs (150 atoms): 2,928 to 6,334 s each on 32 vCPUs (AMD EPYC).", "effective masses by perturbation theory, in r²SCAN, TASK and HSE06, in our DFT code, 6 runs (150 atoms): 209 to 799 s each on 32 vCPUs (AMD EPYC, Intel Xeon).", "r²SCAN relaxations that test the cell's ageing, in our DFT code, 6 runs (149 to 151 atoms): 1,189 to 2,556 s each on 16 vCPUs (AMD EPYC)."]}